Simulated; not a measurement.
{"formula": "MgRuGa2", "space_group": "P2_1/c", "property": "relaxed structure and formation energy", "method": {"name": "r²SCAN", "program": "dft", "known_error": "On alloys and other crystals with few anions or none in our tests, it missed measured formation enthalpies by 0.05 eV per atom and volumes by 1.5% on average. Its competing phases and elements may have used any of our builds. Put on one zero, their energies agreed within 0.13 meV per atom in nine of ten, but about one magnetic run in fifty ended in another state."}, "notes": ["A learned potential took the relaxation's first steps, and DFT finished it. No distortion of lower symmetry was looked for, except any that an order of spins or orbitals brings, so the crystal may be unstable against one.", "The hull is built from a list of measured and predicted phases of these elements, in the same method. Most of those were relaxed by a learned potential and then loosely by DFT, which in a few left the potential's cell as it was.", "In our tests the cohesive energies of 22 transition metals missed by 0.4 eV per atom on average, and a compound carries its elements' errors in proportion.", "The states at the Fermi level are averaged over about 0.1 eV.", "A label such as Ga1 counts that element's sites, in the structure's order.", "The formation energy is relative to hcp Mg, hcp Ru and α-Ga."], "values": {"formation_energy_eV_per_atom": -0.373, "energy_above_hull_meV_per_atom": 0, "cohesive_energy_eV_per_atom": 3.79, "band_gap_eV": 0.0, "states_at_fermi_level_per_eV_per_atom": 0.27, "unenhanced_sommerfeld_coefficient_mJ_per_K2_per_mol_of_atoms": 0.64, "density_g_per_cm3": 6.68, "volume_Å3_per_atom": 16.46, "magnetic_order": "none", "dimensions_of_bonding": 3, "is_polar": false, "nearest_neighbours_Å": {"Ru–Ga": 2.46, "Mg–Ga": 2.78}, "neighbours": {"Mg": "8 Ga at 2.78 to 3.11 Å, 4 Ru at 2.82 to 2.99 Å and 1 Mg at 3.09 Å", "Ru": "6 Ga at 2.46 to 2.62 Å and 4 Mg at 2.82 to 2.99 Å", "Ga1": "3 Ru (1 at 2.46, 1 at 2.48 and 1 at 2.52 Å), 3 Ga (1 at 2.70, 1 at 2.92 and 1 at 2.93 Å) and 5 Mg (2 at 3.01, 2 at 3.07 and 1 at 3.11 Å)", "Ga2": "3 Ru (1 at 2.54, 1 at 2.55 and 1 at 2.62 Å), 4 Ga at 2.56 to 2.93 Å and 3 Mg (1 at 2.78, 1 at 2.97 and 1 at 3.11 Å)"}, "shortest_distances_of_other_pairs_Å": {"Ru–Ru": 3.3}, "lowest_mixture_of_other_formulas": [{"formula": "Mg2RuGa3", "space_group": "Cmcm", "share_of_atoms": 0.545, "formation_energy_eV_per_atom": -0.335, "structure_is_by_analogy": true}, {"formula": "RuGa2", "space_group": "Fddd", "share_of_atoms": 0.341, "formation_energy_eV_per_atom": -0.439, "structure_is_from": "the Materials Project"}, {"formula": "Mg3Ru2", "space_group": "P4_132", "share_of_atoms": 0.114, "formation_energy_eV_per_atom": -0.138, "structure_is_from": "the Materials Project"}], "energy_above_that_mixture_meV_per_atom": -25}, "structure": {"cell": {"a": 5.272, "b": 7.419, "c": 8.318, "beta": 125.97}, "sites": [["Mg", "4e", 0.1859, 0.0463, 0.3004], ["Ru", "4e", 0.3017, 0.1037, 0.6948], ["Ga", "4e", 0.2115, 0.7201, 0.0823], ["Ga", "4e", 0.3894, 0.1409, 0.0274]], "relaxed_in": "r²SCAN", "before_relaxation": {"source": "a guess, made by putting other elements into another crystal's structure, and relaxing or resizing it with learned potentials", "space_group": "P2_1/c", "cell": {"a": 5.273, "b": 7.446, "c": 8.238, "beta": 125.62}, "sites": [["Mg", "4e", 0.1861, 0.046, 0.2967], ["Ru", "4e", 0.2989, 0.1016, 0.6937], ["Ga", "4e", 0.2132, 0.7221, 0.0811], ["Ga", "4e", 0.3866, 0.1409, 0.0288]]}}, "notes_on_the_results": {"notes": ["Learned potentials relaxed some other structures of this formula and put them higher, and DFT didn't calculate them. The nearest is in space group Cmcm, and is estimated to lie about 75 meV per atom higher.", "The relaxed crystal is itself among the listed phases, one built by analogy with a form of MgCoGa₂.", "No lower state came from starting with parallel or opposed spins.", "It has no gap, as the valence and conduction bands overlap, by at least 0.48 eV."]}, "run_times": {"relaxation_and_ground_state": ["The learned potential PET-MAD, first guess at the structure, which DFT may not use (16 atoms): 22 s on 4 vCPUs (AMD EPYC).", "r²SCAN single point, 3 runs (16 atoms): from 14 s (45 k-points, spin-polarised) to 18 s (120 k-points, light settings) on 4 vCPUs (AMD EPYC), summing to 49 s.", "r²SCAN single point, 8 runs: from 10 s (16 atoms, 120 k-points, spin-polarised, light settings) to 25 s (32 atoms, 60 k-points, spin-polarised, light settings) on 16 vCPUs (AMD EPYC), summing to 2.1 min.", "r²SCAN relaxation (16 atoms, 160 k-points, 6 steps): 20 s on 16 vCPUs (Intel Xeon).", "r²SCAN single point with band energies, 3 runs (16 atoms, 180 k-points): from 12 s (bands at 30 k-points) to 20 s (bands at 260 k-points) on 16 vCPUs (AMD EPYC), summing to 49 s.", "Together these used 56 vCPU-minutes."]}}